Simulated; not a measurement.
{"formula": "VCrMn2", "space_group": "P4/mmm", "property": "magnetic ordering temperature, exchange couplings and magnons", "method": {"name": "r²SCAN linear response, with a classical Monte Carlo", "program": "The DFT code and UppASD 6.0.2"}, "notes": ["The spins are turned slightly, with all the electrons free to relax, and the energy is mapped on E = −Σ J e·e over pairs of unit vectors, so a positive J favours parallel spins.", "In a ferrimagnet the Curie–Weiss temperature describes only the susceptibility far above the transition, and says little about the transition itself.", "The Curie–Weiss temperature is much rougher than an ordering temperature, and can have the wrong sign where couplings compete.", "A coupling's neighbours are the number of such pairs that an atom of its first site has, on average.", "The remaining notes are on the crystal's structure and ground state.", "r²SCAN can give a metal moments that are too large, or that the real one lacks, and can choose the wrong order.", "r²SCAN's large moments on Mn made several metals' volumes over 5% too large in our tests."], "caution": "Some of these results are doubtful; see the notes after them.", "values": {"curie_temperature_K": 2930, "mean_field_temperature_K": 3740, "curie_weiss_temperature_K": -5330, "model_keeps_the_order": true, "magnon_bandwidth_meV": 950, "spin_wave_stiffness_meV_Å2": 9870, "exchange_stiffness_pJ_per_m": 71, "mean_spins_with_what_they_induce_μB": {"V": 2.53, "Cr": 3.13, "Mn": 3.33}, "chief_couplings": [{"pair": "V–Mn", "distance_Å": 2.62, "neighbours": 8, "spins": "opposed", "J_meV": -130.7}, {"pair": "V–Mn", "distance_Å": 5.01, "neighbours": 24, "spins": "opposed", "J_meV": -8.8}, {"pair": "Cr–Mn", "distance_Å": 2.62, "neighbours": 8, "spins": "opposed", "J_meV": -119.4}, {"pair": "Cr–Mn", "distance_Å": 5.01, "neighbours": 24, "spins": "opposed", "J_meV": -8.6}, {"pair": "V–V", "distance_Å": 3.02, "neighbours": 2, "spins": "parallel", "J_meV": -26.5}, {"pair": "Cr–Cr", "distance_Å": 3.02, "neighbours": 2, "spins": "parallel", "J_meV": 21.2}, {"pair": "Mn–Mn", "distance_Å": 3.02, "neighbours": 6, "spins": "parallel", "J_meV": -34.5}, {"pair": "Mn–Mn", "distance_Å": 4.28, "neighbours": 12, "spins": "parallel", "J_meV": -14.7}, {"pair": "Mn–Mn", "distance_Å": 6.05, "neighbours": 6, "spins": "parallel", "J_meV": 10.3}, {"pair": "V–Cr", "distance_Å": 3.03, "neighbours": 4, "spins": "parallel", "J_meV": -2.2}]}, "structure": {"cell": {"a": 4.278, "c": 3.021}, "sites": [["V", "1a", 0, 0, 0], ["Cr", "1c", 0.5, 0.5, 0], ["Mn", "2e", 0, 0.5, 0.5]], "relaxed_in": "r²SCAN", "starting_structure": "a calculated one from the Alexandria database"}, "ground_state": {"method": "r²SCAN", "program": "dft", "energy_above_hull_meV_per_atom": 0, "magnetic_order": "ferrimagnetic"}, "notes_on_the_results": {"notes": ["Its ordering temperature is far above any that has been measured, so it is probably much too high.", "In this calculation it is a metal.", "All of one atom's couplings add up to: V +1120, Cr +1060, Mn +827 meV. In such a sum each counts as positive where it favours this order. The model fades them out between 12 and 24 Å, and each sum is of the faded ones, though the chief couplings are given whole. In the model, parallel spins lie 1170 meV per spin above this order, with the structure held.", "In the model this order is stable against every small turn, so no spiral, canting or other order lies lower.", "The magnons are from linear spin-wave theory without anisotropy. The higher magnons would be broadened by the electrons' spin flips.", "The response is on a k-mesh of 1,728 points, with a smearing of 0.1 eV.", "A metal's distant couplings converge slowly. In our test on 142 metals of up to 16 atoms, by the force theorem, a k-mesh 1.5 times as fine, with the couplings faded out by 36 Å, changed the mean-field temperature by a median 1%. It changed those stiffnesses and magnon speeds that we would give as values by a median 3%, and one in ten by over 14%, and it reversed the order's stability against small turns in 9 of the metals."]}, "run_times": {"this_property": ["r²SCAN single point (4 atoms, 250 k-points, spin-polarised, light settings): 7 s on 4 vCPUs (AMD EPYC).", "r²SCAN single point with exchange couplings (4 atoms, 1,728 k-points, spin-polarised): 20 min on 4 vCPUs (Intel Xeon).", "UppASD, classical Heisenberg Monte Carlo temperature scan with the model's ground state and spin waves (4 spins and 8,556 couplings per cell, supercells of some thousands of spins): 13 min on 4 vCPUs (Intel Xeon).", "Together these used 2.2 vCPU-hours."]}}